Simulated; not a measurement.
{"formula": "MoTe2", "space_group": "P2_1/m", "property": "dilute substitutional solute", "of": {"solute": "Ta"}, "method": {"name": "r²SCAN+rVV10 supercell, relaxed in a fixed cell and corrected for its strain", "program": "dft", "known_error": "In pure non-magnetic metals, plain r²SCAN missed 22 measured heats of solution by 0.13 eV on average and up to 0.5, 32 changes of volume by 0.6 Å³ and up to 3.8, with transition metals' the worst, and 18 bindings with a vacancy by 0.07 eV and up to 0.2, and all three heats at saturation were 0.3 to 0.7 eV too high; no compound was checked."}, "notes": ["One atom of Ta took the place of one of Mo or Te in a supercell of 48 atoms that repeats every 9.4 Å, and the atoms were relaxed in the fixed cell. Each of six unlike sites was calculated.", "An element's sites are numbered in the order in which the structure lists them.", "The values leave out spin–orbit coupling."], "values": {"replaces": "Mo", "site": ["Mo", "2e", 0.1791, 0.25, 0.4929], "heat_of_solution_from_its_element_eV": -1.33, "chemical_potential_of_the_replaced_atom_for_that_heat_from_its_element_eV": -0.87, "heat_of_solution_at_saturation_eV": -0.05, "change_of_volume_Å3_per_solute_atom": 2.6}, "structure": {"cell": {"a": 6.321, "b": 3.493, "c": 14.178, "beta": 92.65}, "sites": [["Mo", "2e", 0.1791, 0.25, 0.4929], ["Mo", "2e", 0.6807, 0.25, 0.0074], ["Te", "2e", 0.0838, 0.25, 0.1022], ["Te", "2e", 0.4078, 0.25, 0.8549], ["Te", "2e", 0.5614, 0.25, 0.3976], ["Te", "2e", 0.9356, 0.25, 0.645]], "relaxed_in": "r²SCAN+rVV10", "starting_structure": "a calculated one from the Materials Project"}, "ground_state": {"method": "r²SCAN+rVV10", "program": "dft", "energy_above_hull_meV_per_atom": 15, "magnetic_order": "none"}, "notes_on_the_results": {"notes": ["Its heat of solution on Mo1 is −1.33 eV, counted from bcc Ta (space group Im-3m), so dissolving it gives off heat. That is for the growth of the host that favours the solute most, with a chemical potential, counted from the element at 0 K, of −0.87 eV for Mo, in equilibrium with elemental Te. The heat would be −1.30 eV on Mo2, 2.53 eV on Te3, 2.55 eV on Te1, 2.77 eV on Te4 and 2.78 eV on Te2, in the growth that favours each. So those differences needn't be site preferences. The Ta prefers the site of Mo1 to that of Te3 by 4.16 eV where the host is grown poorest in Mo, and the site of Mo1 to that of Te3 by 3.28 eV where it is poorest in Te. At saturation the heat on Mo1 is −0.05 eV, with chemical potentials, counted from the elements at 0 K, of −0.70 eV for Ta and −0.29 eV for Mo, in equilibrium with solid TaTe₂ from the Materials Project. With little or no cost even then, it may dissolve far beyond the dilute limit, or form a compound that isn't listed.", "With the Ta on Mo1, relaxing moves the nearest atoms: 6 Te by 0.04 Å outwards on average; 2 Mo by under 0.01 Å. The Ta stays on the site, and as nearest neighbours has 6 Te at 2.74 to 2.86 Å and 2 Mo at 2.89 Å. By the cell's stress and the host's bulk modulus, each atom of Ta would swell the crystal by 2.6 Å³, or 10% of a mean atom's volume. The Ta has next to no moment.", "On Mo2 the Ta would change the volume by +2.7 Å³, and has 6 Te at 2.74 to 2.86 Å and 2 Mo at 2.89 Å. On Te3 it would change the volume by +0.4 Å³, and has 3 Mo at 2.65 Å and 2 Te at 3.00 Å. On Te1 it would change the volume by +0.4 Å³, and has 3 Mo at 2.65 Å and 2 Te at 2.99 Å. On Te4 it would change the volume by −4.8 Å³, ends 0.75 Å off the site, and has 3 Mo at 2.47 to 2.61 Å.", "No site between the atoms was calculated. Each cell was relaxed again after the Ta had been pushed 0.3 Å off its place, so that no symmetry could hold it. That gained no more than 0.02 eV. A lower form may still have been missed. Zero-point motion and the entropy of vibrations are left out.", "The remaining notes are on the crystal's structure and ground state.", "The crystal lies 15 meV per atom above another structure of this formula, a measured one (COD 9009147) in space group P6_3/mmc."]}, "run_times": {"this_property": ["Choice of a supercell: 3 s on 16 vCPUs (Intel Xeon).", "r²SCAN+rVV10 single point (12 atoms, 480 k-points): 21 s on 16 vCPUs (AMD EPYC).", "r²SCAN+rVV10 single point, 16 runs: from 19 s (12 atoms, 480 k-points) to 2.1 min (48 atoms, 120 k-points) on 16 vCPUs (AMD EPYC), summing to 21 min.", "r²SCAN+rVV10 relaxation in a fixed cell, 18 runs (48 atoms, 16 k-points): from 45 s (5 steps) to 2.2 min (11 steps) on 16 vCPUs (AMD EPYC), summing to 25 min.", "Together these used 12 vCPU-hours.", "Its runs, timed or not, include those on the perfect crystal, but not any shared ones behind its elements' energies and its competing phases."]}}